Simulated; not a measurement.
{"formula": "Mn5Pd6Ge", "space_group": "C2/m", "property": "electric field gradients and quadrupole couplings", "method": {"name": "r²SCAN", "program": "our DFT code", "known_error": "In our tests on 74 crystals, none a known magnet or with a U, 83 quadrupole couplings lay typically 10% from the measured ones, but small ones can be far off, and in four salts with nearly degenerate d orbitals Fe's Mössbauer splittings were mostly 1.6 to 3 times too large."}, "notes": ["The gradients are for atoms at rest. Vzz is the tensor's principal value of largest size. A coupling is the size of eQVzz/h, for the isotope's tabulated quadrupole moment Q (Stone, IAEA, INDC(NDS)-0833, 2021). A site's number counts its element's sites in the structure's order.", "The gradients are those of the magnetic state, whose order, uneven filling of the orbitals or slight distortion can give a site a gradient or an asymmetry that the structure's symmetry forbids. Where it makes a site's atoms differ, the largest is given. An NQR line leaves out the hyperfine field of that order, which would split it.", "The remaining notes are on the crystal's structure and ground state.", "r²SCAN can give a metal moments that are too large, or that the real one lacks, and can choose the wrong order.", "r²SCAN's large moments on Mn made several metals' volumes over 5% too large in our tests."], "caution": "Some of these results are doubtful; see the notes after them.", "values": {"sites": {"Mn1": {"Vzz_1e21_V_per_m2": -2.63, "asymmetry": 0.27, "Vzz_axis": "at 51° to its shortest bond (to Pd)", "isotope": "55Mn", "quadrupole_coupling_size_MHz": 21.0, "highest_NQR_line_MHz": 6.2}, "Mn2": {"Vzz_1e21_V_per_m2": -2.51, "asymmetry": 0.08, "Vzz_axis": "at 47° to its shortest bond (to Pd)", "isotope": "55Mn", "quadrupole_coupling_size_MHz": 20.1, "highest_NQR_line_MHz": 6.01}, "Mn3": {"Vzz_1e21_V_per_m2": -2.16, "asymmetry": 0.13, "Vzz_axis": "at 51° to its shortest bond (to Pd)", "isotope": "55Mn", "quadrupole_coupling_size_MHz": 17.2, "highest_NQR_line_MHz": 5.14}, "Pd1": {"Vzz_1e21_V_per_m2": 4.07, "asymmetry": 0.09, "isotope": "105Pd", "quadrupole_coupling_size_MHz": 64.9, "highest_NQR_line_MHz": 19.5}, "Pd2": {"Vzz_1e21_V_per_m2": 4.92, "asymmetry": 0.29, "isotope": "105Pd", "quadrupole_coupling_size_MHz": 78.5, "highest_NQR_line_MHz": 23.2}, "Ge": {"Vzz_1e21_V_per_m2": -0.87, "asymmetry": 0.43, "isotope": "73Ge", "quadrupole_coupling_size_MHz": 4.13, "highest_NQR_line_MHz": 0.678}}}, "structure": {"cell": {"a": 13.548, "b": 5.738, "c": 4.596, "beta": 96.75}, "sites": [["Mn", "2a", 0, 0, 0], ["Mn", "4i", 0.1676, 0, 0.6595], ["Mn", "4i", 0.3278, 0, 0.336], ["Pd", "4h", 0, 0.2546, 0.5], ["Pd", "8j", 0.1638, 0.2526, 0.1577], ["Ge", "2b", 0, 0.5, 0]], "relaxed_in": "r²SCAN", "starting_structure": "a calculated one from the Alexandria database"}, "ground_state": {"method": "r²SCAN", "program": "our DFT code", "energy_above_hull_meV_per_atom": 37, "magnetic_order": "ferrimagnetic"}, "notes_on_the_results": {"notes": ["By Löwdin's projections, Mn1's d orbitals hold 5.47 electrons, and dxy + dx²−y² − (dxz + dyz)/2 − dz² is −0.03, with z along the axis of Vzz; Mn2's d orbitals hold 5.43 electrons, and dxy + dx²−y² − (dxz + dyz)/2 − dz² is −0.02, with z along the axis of Vzz; Mn3's d orbitals hold 5.47 electrons, and dxy + dx²−y² − (dxz + dyz)/2 − dz² is −0.04, with z along the axis of Vzz. These counts move charge from anions to cations, so they compare only between sites with like neighbours, and to about 0.03 electron. A positive imbalance makes Vzz more positive, but uneven p orbitals, which aren't counted, often outweigh it.", "The gradient at Pd1 and Pd2 is what is left of large parts that cancel. In our repeats of gradients over 0.3 × 10²¹ V/m² that passed our other checks, our DFT code's and VASP's sizes differed by over a quarter at 3 of 36 sites of Pd and 12 of 55 of Pt.", "At Pd1, Pd2 and Ge, a coarser mesh of k-points may change the gradient by up to a quarter, or by 0.04 × 10²¹ V/m² where it is small."]}, "run_times": {"this_property": ["Our DFT code, r²SCAN single point with electric field gradients, 2 runs (12 atoms, spin-polarised): 85 s (540 k-points) and 2.6 min (1,152 k-points) on 16 vCPUs (Intel Xeon).", "Our DFT code, r²SCAN single point (12 atoms, 576 k-points, spin-polarised): 2.3 min on 16 vCPUs (Intel Xeon).", "Together these used 1.7 vCPU-hours."]}}